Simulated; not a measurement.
{"formula": "U2Np3NbN6", "space_group": "C2/m", "property": "magnetic ground state among collinear orders", "method": {"name": "r²SCAN", "program": "dft", "known_error": "On compounds of Ce, Yb and the actinides in our tests, it told rightly whether a magnet has a net moment or is an antiferromagnet in 29 of 41, and gave moments to 30 of 43 that have no magnetic order."}, "notes": ["The moments are spins alone, and a site's is that within a sphere whose radius is about 0.4 of its atom's shortest bond.", "A label such as Np1 counts that element's sites, in the structure's order.", "The values with spin–orbit coupling rest on a further run, with no atom moved and the spins started along c. All the others leave it out. A small change in an actinide's spin doesn't show that the coupling matters little.", "The polarisation is averaged over about 0.1 eV.", "A partly filled 5f shell has several states in r²SCAN, and a calculation can end in one that is up to 0.1 eV per atom above the lowest, with another gap and another ranking of the magnetic orders. In our tests, r²SCAN's volumes for metals with moments on uranium, plutonium or americium ran from 6% too small to 15% too large. In our tests against measurement, r²SCAN bound U₂N₃ too strongly, by 0.12 to 0.15 eV per atom, though it had UN's formation energy right.", "The moments on uranium and neptunium are the spins alone, without the orbital moment, which opposes the spin and is usually as large or larger. The real moments on uranium and neptunium, and their order, may be quite different, and in many such metals they vanish.", "DFT can miss strong correlation in the 5f bands of uranium and neptunium, so the real states at the Fermi level may be quite different.", "r²SCAN can give a metal moments that are too large, or that the real one lacks, and can choose the wrong order."], "caution": "Some of these results are doubtful; see the notes after them.", "structure": {"cell": {"a": 5.873, "b": 10.202, "c": 5.918, "beta": 109.41}, "sites": [["U", "4g", 0, 0.1662, 0], ["Np", "2c", 0, 0, 0.5], ["Np", "4h", 0, 0.3335, 0.5], ["Nb", "2b", 0, 0.5, 0], ["N", "4i", 0.2519, 0, 0.2257], ["N", "8j", 0.2355, 0.339, 0.2251]], "relaxed_in": "r²SCAN", "starting_structure": "a calculated one from the Alexandria database"}, "values": {"magnetic_order": "ferrimagnetic", "kind_of_order_is_decided_in_this_method": false, "net_moment_μB_per_formula_unit": 8.73, "magnetisation_T": 0.61, "site_moments_μB": {"U": -0.67, "Np1": 2.92, "Np2": 2.95, "Nb": -0.14, "N1": -0.04, "N2": -0.04}, "spin_polarisation_at_fermi_level_percent": 9, "with_spin_orbit": {"sizes_of_spin_moments_μB": {"U": 0.32, "Np": 2.68, "Nb": 0.17}, "net_spin_moment_μB_per_formula_unit": 10.16}, "without_it_on_the_same_k_points": {"sizes_of_spin_moments_μB": {"U": 0.67, "Np": 2.94, "Nb": 0.14}, "net_spin_moment_μB_per_formula_unit": 8.74}, "list_of_orders": [{"order": "parallel spins on U, Np1 and Np2 with Nb opposed (1.2 μB on U)", "energy_meV_per_magnetic_atom": 0}, {"order": "parallel spins on Np1 and Np2 with U opposed", "energy_meV_per_magnetic_atom": 9.3}, {"order": "spins opposed in all of the Np1–U pairs at 3.40 Å, none of the Np1–Np2 pairs at 3.42 Å, half of the Np2–U pairs at 3.42 Å, all at 4.80 Å, all at 4.85 Å and none of the Np1–U pairs at 4.87 Å (0.8 μB on U)", "energy_meV_per_magnetic_atom": 17.8}, {"order": "spins opposed in half of the Np1–U pairs at 3.40 Å, half of the Np1–Np2 pairs at 3.42 Å, 1/4 of the Np2–U pairs at 3.42 Å, all at 4.80 Å, all at 4.85 Å and all of the Np1–U pairs at 4.87 Å (0.9 μB on U)", "energy_meV_per_magnetic_atom": 28}]}, "ground_state": {"method": "r²SCAN", "program": "dft", "energy_above_hull_meV_per_atom": 20}, "notes_on_the_results": {"notes": ["By their coarse meshes of k-points, the list's energies can be several meV off.", "The magnetic order is undecided, since the lowest states are too close to rank with confidence. One of them has a net moment of 13.8 μB per formula unit, and the values are for another. Spins are opposed in all of the Np1–U pairs at 3.41 Å and in all of the Np2–U pairs at 3.41 Å. The pairs that N bridges at over 140° are Np–N–U at 4.81 Å (173°), all opposed.", "This is the lowest state found from 28 collinear starts. The list's distances and energies, per U or Np atom, are from rougher runs with fewer k-points, on the structure relaxed from parallel spins. With the two compared states relaxed and with the full k-points, the best other state whose large spins aren't parallel lies 10.2 meV per U or Np atom higher. The list leaves out further states, from +24 up.", "Spin–orbit coupling takes the ground state's density of states at the Fermi level from 0.56 to 0.76 per eV per atom. So large a change may come from a sharp peak, and is then unreliable."]}}